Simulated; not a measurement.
{"material": "amorphous Sn₄₇In₄₄W₉ oxide", "nominal_atomic_percent": {"In": 15.33, "O": 65.16, "Sn": 16.38, "W": 3.14}, "how_its_cells_were_made": "The learned potential PET-MAD-S 1.6 cooled 6 melts of about 102 atoms (starting temperature 3500 to 4000 K) at 77 to 88 K/ps, with its pressure corrected to DFT's, to 45% of their starting temperature, and then to 300 K in a few ps. VASP, in r²SCAN+rVV10 without spin, then relaxed each glass's atoms and volume at 0 K. Springs kept the hot anions from pairing. So fast a quench leaves more disorder than a real glass has, and the composition may really crystallise or unmix.", "cell": "Number 3 of 6. One cell's values scatter about the glass's.", "atoms_in_the_cell": {"In": 16, "O": 67, "Sn": 17, "W": 3}, "structure": {"method": "A learned potential's quench, last relaxed in r²SCAN+rVV10 by our DFT code.", "cubic_cell_side_angstrom": 11.002, "positions_angstrom": {"In": [[6.56, 4.36, 9.08], [10.33, 5.18, 2.58], [10.58, 2.12, 4.32], [4.41, 6.0, 6.12], [4.21, 6.86, 10.4], [7.87, 4.05, 4.67], [7.81, 0.66, 10.45], [0.45, 7.24, 10.82], [2.7, 9.85, 0.51], [6.27, 9.5, 0.74], [10.41, 10.46, 1.57], [8.13, 6.47, 10.73], [6.23, 9.19, 5.41], [1.7, 1.89, 1.69], [2.37, 4.64, 0.79], [7.66, 0.4, 3.32]], "O": [[0.4, 4.65, 6.97], [4.44, 10.05, 4.83], [3.95, 3.79, 5.58], [1.1, 6.21, 1.62], [8.31, 5.74, 3.64], [6.19, 4.09, 3.09], [4.04, 5.84, 4.08], [4.05, 5.92, 1.31], [0.34, 5.25, 9.92], [9.56, 7.62, 5.53], [0.98, 0.36, 0.41], [0.93, 8.88, 1.1], [8.26, 7.71, 8.08], [3.06, 9.59, 7.09], [2.65, 3.54, 2.67], [0.0, 1.21, 2.6], [7.35, 9.54, 9.9], [5.21, 4.73, 7.58], [9.58, 7.89, 10.46], [8.68, 2.41, 0.14], [9.69, 2.2, 6.63], [5.36, 2.51, 8.94], [2.64, 10.65, 9.61], [2.67, 6.6, 7.06], [2.45, 0.3, 4.04], [5.86, 7.41, 6.5], [7.2, 2.73, 6.13], [1.29, 2.02, 5.53], [2.7, 8.34, 3.26], [2.36, 3.44, 8.01], [3.44, 0.37, 1.74], [4.6, 8.53, 9.21], [5.22, 0.14, 10.26], [6.4, 1.54, 1.09], [0.47, 6.32, 4.39], [8.06, 9.24, 4.19], [5.99, 3.9, 0.11], [11.0, 2.4, 9.28], [8.82, 4.84, 1.07], [8.32, 10.57, 1.48], [2.01, 7.43, 9.44], [4.34, 8.56, 0.95], [9.04, 10.29, 7.06], [0.8, 9.51, 5.97], [5.99, 9.92, 7.45], [7.13, 7.61, 1.22], [6.24, 6.48, 9.68], [0.09, 6.95, 7.4], [5.95, 7.81, 3.65], [0.37, 3.64, 1.11], [9.86, 7.32, 2.29], [9.72, 10.86, 10.03], [3.82, 1.02, 7.07], [4.85, 1.79, 3.86], [7.69, 1.16, 8.31], [0.29, 9.36, 8.8], [6.94, 0.3, 5.4], [8.56, 4.75, 9.44], [8.27, 2.46, 3.16], [10.81, 9.51, 3.48], [10.17, 4.13, 4.41], [3.03, 2.61, 0.15], [3.19, 5.14, 9.88], [8.81, 5.22, 6.31], [9.31, 0.53, 4.83], [1.02, 0.73, 7.62], [5.78, 10.44, 2.62]], "Sn": [[9.25, 9.2, 8.91], [0.63, 0.32, 9.48], [4.3, 3.85, 3.65], [9.88, 9.6, 5.29], [4.33, 10.48, 8.47], [0.57, 2.68, 7.31], [1.57, 8.35, 7.58], [4.28, 7.3, 2.71], [4.2, 2.97, 7.36], [2.15, 0.13, 6.02], [7.95, 7.55, 3.05], [4.88, 2.09, 10.86], [0.8, 7.83, 2.97], [6.37, 8.11, 8.35], [7.38, 3.32, 1.51], [1.76, 5.41, 8.46], [10.04, 3.74, 10.51]], "W": [[10.34, 6.0, 5.92], [4.23, 0.18, 3.46], [8.12, 1.18, 6.6]]}}, "density": {"method": "The volume that VASP's r²SCAN+rVV10 gave after the learned potential's quench.", "known_error": "It was 4% from the measured density (root mean square) in 45 oxide glasses and dense films.", "g_per_cm3": 6.83}, "thermal_conductivity": {"method": "Calculated by the harmonic theory of Allen and Feldman, in r²SCAN+rVV10 without spin, by our plane-wave PAW DFT code. That relaxed the cell's atoms again at its volume, to 0.003 eV/Å, and found its force constants by perturbation theory, at 500 eV and Γ. They were interpolated to 4×4×4 wavevectors, with the long-ranged forces of the Born charges. A mode's diffusivity sums its couplings to the others by the heat flux, and we gave that sum's delta function a Gaussian's standard deviation of 1 meV, which is four spacings of the lower half of the modes. The modes have Bose–Einstein statistics, and the structure is frozen at every temperature. Anharmonicity, the long free paths of sound waves, any electrons' heat and a film's interfaces are left out.", "known_error": "It usually reads low, and it failed its check on films. For about 55 bulk oxide glasses at room temperature, it gave a median 0.8 of the measured value, and 0.65 to 1.1 for eight in ten. About a quarter of those were measured as diffusivities, which we multiplied by our own heat capacities. For 19 oxide and nitride films the median was 0.8 too, but that range was 0.5 to 1.6, and it predicted the changes between one laboratory's films no better than assuming none. In–Zn and In–Ga–Zn oxides read 0.45 to 0.75, and no oxide of Hf or Zr could be checked. Other temperatures are nearly unchecked, and the cold values can be much lower still, as Si₃N₄'s was at 100 K.", "at_300_k_w_per_m_k": 0.763, "along_x_y_and_z_at_300_k_w_per_m_k": [0.719, 0.816, 0.753], "by_temperature_w_per_m_k": {"100 K": 0.429, "150 K": 0.561, "200 K": 0.653, "250 K": 0.717, "300 K": 0.763, "400 K": 0.819, "500 K": 0.849, "600 K": 0.868}}, "dielectric_response": {"method": "Perturbation theory in r²SCAN+rVV10 by our DFT code, on a shifted 2×2×2 mesh, with the ions' part from the harmonic modes at Γ. One soft mode can dominate that part in a cell.", "known_error": "These weren't themselves checked against measurements. In 356 oxide cells both constants were a median 2% above those of a method in VASP, whose static constant erred by about 25% against measured oxides. That one was 1.6 to 1.8 times too high for five of nine films with much La or Zr, and only 0.4 to 0.6 of the four highest measured constants, those of Nb₂O₅, SrTa₂O₆, LaLuO₃ and a bismuth borate.", "electronic_dielectric_constant": 4.38, "static_dielectric_constant": 19.1, "mean_born_charges_e": {"In": 3.4, "O": -2.13, "Sn": 4.13, "W": 5.98}}, "run_times": ["r²SCAN+rVV10 relaxation, perturbation theory with a field and Allen–Feldman sums in our DFT code (103 atoms): 751 s on 16 vCPUs (AMD EPYC)."]}